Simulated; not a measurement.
{"formula": "Se2S", "space_group": "C2", "property": "spin–orbit splittings at the band edges", "method": {"name": "r²SCAN with spin–orbit coupling", "program": "dft", "known_error": "In our tests on 11 semiconductors with no atom heavier than tellurium, r²SCAN's split-off energies were typically 5% under the measured ones (in Carrier and Wei, arXiv:cond-mat/0403409), while its gaps are usually too narrow, and its spin splittings have had only one test against measurement (Sakano et al., arXiv:1205.3005)."}, "notes": ["The bands, and so the gap, were made self-consistent with spin–orbit coupling, with no atom moved.", "Coordinates of k are in the reciprocal axes of the conventional cell.", "The remaining notes are on the crystal's structure and ground state.", "The gap in r²SCAN+rVV10 is typically 20 to 30% too narrow, by our tests."], "values": {"r²SCAN_gap_without_the_coupling_eV": 1.47, "r²SCAN_gap_with_the_coupling_eV": 1.45, "valence_top_at": "near k = (0.36, 0.51, −0.46)", "conduction_bottom_at": "near k = (0, 0.66, 0.49)", "valence_spin_splitting_meV": 39, "valence_spin_splitting_coefficient_α_eV_Å": 0.25, "conduction_spin_splitting_meV": 6}, "structure": {"cell": {"a": 7.286, "b": 4.447, "c": 4.825, "beta": 90.69}, "sites": [["Se", "4c", 0.1148, 0, 0.3256], ["S", "2a", 0, 0.3068, 0]], "relaxed_in": "r²SCAN+rVV10", "starting_structure": "a calculated one from the Alexandria database"}, "ground_state": {"method": "r²SCAN+rVV10", "program": "dft", "energy_above_hull_meV_per_atom": 35, "magnetic_order": "none"}, "notes_on_the_results": {"notes": ["Without the coupling, neither edge is a threefold level that lies clear of the other bands, so no split-off energy is given.", "Spins at the valence edge: the band's two branches lie 39 meV apart. The edge lies 0.135 Å⁻¹ from the zone-boundary point k = (0.5, 0.5, −0.5), where time reversal makes them meet, and 12 meV higher than the band there. Near that point they part by 2αk, with a linear coefficient α of 0.25 eV Å roughly along [0 0 1], 0.07 roughly along [2 −3 0], and next to nothing at right angles to both. The edge's offset is partly in a direction with less splitting, and parts the levels only as 0.077 Å⁻¹ would at the largest α. The spins keep mostly to one axis, roughly along [1 −1 −3]. Their component along it makes up 93% of their squared length, with each direction of k weighted by its splitting squared. Rashba's pattern makes up 8% of the spins' squared length, with the same weights.", "Spins at the conduction edge: the band's two branches lie 5.5 meV apart. The edge is a valley away from the k-points at which time reversal makes them meet, so it has no linear coefficient. Of such points the band comes nearest to the edge at the zone-boundary point k = (0, 0, 0.5), 51 meV higher, near which its branches part by 2αk, with α of 0.19 eV Å along [0 0 1], 0.11 along [1 0 0], and 0.08 at right angles to both.", "The remaining notes are on the crystal's structure and ground state.", "The crystal's relaxation began in space group P1 with 3 atoms in the primitive cell, and ended within 0.03 Å of the higher symmetry of space group C2."]}, "run_times": {"this_property": ["r²SCAN single point, 2 runs (3 atoms): 7 s (120 k-points) and 15 s (504 k-points) on 4 vCPUs (AMD EPYC).", "r²SCAN single point with band energies, 3 runs (3 atoms, 120 k-points): from 8 s (bands at 66 k-points) to 15 s (bands at 386 k-points) on 4 vCPUs (AMD EPYC), summing to 32 s.", "r²SCAN+SOC single point with band energies (3 atoms, 120 k-points, with a search for the band edges over many further k-points): 14 s on 16 vCPUs (AMD EPYC).", "Together these used 7.3 vCPU-minutes."]}}